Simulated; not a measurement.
{"formula": "Rb3CeSc3Se8", "space_group": "R-3m", "property": "electric field gradients and quadrupole couplings", "method": {"name": "r²SCAN+rVV10", "program": "dft", "known_error": "In our tests on 74 crystals, 83 quadrupole couplings of various elements lay typically 10% from the measured ones, and within 25% four times in five, though small ones can be far off."}, "notes": ["The gradients are for atoms at rest. Vzz is the tensor's principal value of largest size. A coupling is the size of eQVzz/h, for the isotope's tabulated quadrupole moment Q (Stone, IAEA, INDC(NDS)-0833, 2021). A site's number counts its element's sites in the structure's order.", "Spin–orbit coupling is left out, which can move the gradients at and beside Ce. In our tests it moved some heavy elements' by next to nothing, and Bi's in Bi₂Se₃ by over half.", "The remaining notes are on the crystal's structure and ground state.", "r²SCAN leaves the 4f electron of trivalent Ce at the Fermi level, which can make an insulator a metal. A partly filled 4f shell has several states in r²SCAN, and a calculation can end in one that is up to 0.1 eV per atom above the lowest."], "caution": "Some of these results are doubtful; see the notes after them.", "structure": {"cell": {"a": 7.999, "c": 23.849}, "sites": [["Rb", "9d", 0.5, 0, 0.5], ["Ce", "3a", 0, 0, 0], ["Sc", "9e", 0.5, 0, 0], ["Se", "6c", 0, 0, 0.2713], ["Se", "18h", 0.1598, 0.8402, 0.6029]], "relaxed_in": "r²SCAN+rVV10", "starting_structure": "a calculated one from the Alexandria database"}, "values": {"sites": {"Rb": {"Vzz_1e21_V_per_m2": -5.91, "asymmetry": 0.62, "isotope": "87Rb", "quadrupole_coupling_size_MHz": 19.1, "highest_NQR_line_MHz": 10.1}, "Ce": {"Vzz_1e21_V_per_m2": 5.68, "asymmetry": 0.0}, "Sc": {"Vzz_1e21_V_per_m2": -0.34, "asymmetry": 0.9, "Vzz_axis": "at 50° to its shortest bond (to Se)", "isotope": "45Sc", "quadrupole_coupling_size_MHz": 1.81, "highest_NQR_line_MHz": 0.355}, "Se1": {"Vzz_1e21_V_per_m2": -1.15, "asymmetry": 0.0}, "Se2": {"Vzz_1e21_V_per_m2": -2.17, "asymmetry": 0.48}}}, "ground_state": {"method": "r²SCAN+rVV10", "program": "dft", "energy_above_hull_meV_per_atom": 16, "magnetic_order": "none"}, "notes_on_the_results": {"notes": ["Where the asymmetry is near 1, Vzz's sign and axis say little.", "The remaining notes are on the crystal's structure and ground state.", "At its size, the gap in r²SCAN+rVV10 is typically 20 to 40% too narrow, by our tests, and can be under half the real one.", "Its Ce comes out tetravalent, with no moment, which is doubtful in a compound without N, O, F or Cl: in our tests Ce was trivalent in all 30 such compounds that had a gap and a measured structure, though most of their formulas ask for that. So the real crystal, if it exists, may have moments on Ce, and then a narrower gap or none, whatever the method's usual error."]}, "run_times": {"this_property": ["r²SCAN+rVV10 single point with electric field gradients (15 atoms, 108 k-points): 84 s on 4 vCPUs (Intel Xeon)."]}}